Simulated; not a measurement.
{"formula": "MgPtIn2", "space_group": "Cmcm", "property": "orbital make-up of the electronic states", "method": {"name": "r²SCAN, with Löwdin's projections of the states", "program": "our DFT code", "known_error": "In our tests on 61 crystals, our DFT code and VASP agreed within 0.05 eV on a centre and 1 point on a share nine times in ten, but another choice of orbitals often changes a share by 10 to 60% of itself, and typically moves a centre by 0.1 eV, or by 0.3 for an early metal's d and 0.7 for a metal's p."}, "notes": ["Our DFT code projects the states on free atoms' orbitals, made orthogonal by Löwdin's method, and our own script averages over energy, so counts and shares are approximate.", "A shell's centre is the mean energy of the middle 80% of its filled states, over all its element's atoms, and its marks are the means around their 10% and 90% points. Its count includes its share of the bonds, so a formally empty shell has one too.", "Energies are from the Fermi level, and states are counted down to −12 eV, or −17 for In 5s and In 5p. A shell may have gaps between its marks, so its centre is a mean and needn't be a level. Weight in a distant band can pull a mark far out, and the centre too.", "Densities of states are of both spins, and are converged to about 5%, except beside narrow peaks and in dips. Those at the Fermi level are averaged over about 0.1 eV, so beside a steep edge they take in its tail.", "The rest of the states lies in shells that aren't named, such as most elements' outer s, or in no orbital, as between the atoms. Most metals' empty p shells aren't projected on, so their neighbours' counts and shares take in part of that weight.", "These states are calculated without spin–orbit coupling, which would split In 5p and Pt 5d."], "structure": {"cell": {"a": 4.08, "b": 9.675, "c": 8.394}, "sites": [["Mg", "4c", 0, 0.0661, 0.25], ["Pt", "4c", 0, 0.7768, 0.25], ["In", "8f", 0, 0.3581, 0.0498]], "relaxed_in": "r²SCAN", "starting_structure": "a calculated one from the Alexandria database"}, "values": {"filled_shells": {"Pt 5d": {"electrons_per_atom": 9.1, "centre_eV": -3.6, "lower_mark_eV": -4.9, "upper_mark_eV": -2.3}, "In 5s": {"electrons_per_atom": 1.2, "centre_eV": -5.99, "lower_mark_eV": -9.0, "upper_mark_eV": -1.6}, "In 5p": {"electrons_per_atom": 2.4, "centre_eV": -3.49, "lower_mark_eV": -7.4, "upper_mark_eV": -0.6}}, "states_at_the_fermi_level_per_eV_per_atom": 0.35, "mean_states_per_eV_per_atom_in_ranges_from_the_fermi_level": {"−1.5 to 0 eV": 0.36, "−0.3 to 0 eV": 0.33, "0 to 0.3 eV": 0.35, "0 to 1.5 eV": 0.26}, "shares_at_the_fermi_level_percent": {"In 5p": 60, "Pt 5d": 11, "In 5s": 10, "the rest": 19}, "states_at_the_fermi_level_per_eV_per_atom_of_its_element": {"Pt 5d": 0.16, "In 5s": 0.068, "In 5p": 0.42}}, "ground_state": {"method": "r²SCAN", "program": "our DFT code", "energy_above_hull_meV_per_atom": 14, "magnetic_order": "none"}, "notes_on_the_results": {"notes": ["Within 1.5 eV of the Fermi level the density of states, per eV and atom and averaged over about 0.1 eV, is highest (0.45) at −1.30 eV. Within 1.5 eV of the Fermi level it is lowest (0.14) at +1.45 eV."]}, "run_times": {"this_property": ["Our DFT code, r²SCAN single point with density of states (8 atoms, 500 k-points, 2,592-point k-mesh for the density of states): 26 s on 16 vCPUs (AMD EPYC)."]}}